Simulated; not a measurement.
{"formula": "Cs2CdSnBr6", "space_group": "Fm-3m", "property": "effective masses", "method": {"name": "r²SCAN+rVV10 without spin–orbit coupling or phonons, as the bare bands' conductivity masses, averaged over each edge's carriers at 300 K", "program": "The DFT code and BoltzTraP2 26.3.1", "known_error": "In our tests against HSE06 with spin–orbit coupling, r²SCAN's mean masses were 8% off for the electrons of 12 semiconductors and 13% off for the holes of nine, which were mostly too light."}, "notes": ["The distance to the next band is the least at one k-point, among the states within 0.1 eV of the edge.", "Spin–orbit coupling on its heavy atoms can change the masses markedly.", "The remaining notes are on the crystal's structure and ground state.", "The gap of a halide in r²SCAN+rVV10 is typically 25 to 35% too narrow, by our tests."], "values": {"electron_mass_mₑ": 0.26, "electron_density_of_states_mass_mₑ": 0.65, "effective_density_of_conduction_states_at_300_K_per_cm3": 1.3e+19, "conduction_bottom_at": "L", "distance_to_the_next_conduction_band_eV": 2.66, "hole_mass_mₑ": 0.53, "hole_density_of_states_mass_mₑ": 2.0, "effective_density_of_valence_states_at_300_K_per_cm3": 7.3e+19, "valence_top_at": "X", "distance_to_the_next_valence_band_eV": 1.41}, "structure": {"cell": {"a": 11.272}, "sites": [["Cs", "8c", 0.25, 0.25, 0.25], ["Cd", "4a", 0, 0, 0], ["Sn", "4b", 0.5, 0.5, 0.5], ["Br", "24e", 0.2437, 0, 0]], "relaxed_in": "r²SCAN+rVV10", "starting_structure": "a calculated one from the Open Quantum Materials Database"}, "ground_state": {"method": "r²SCAN+rVV10", "program": "dft", "energy_above_hull_meV_per_atom": 11, "magnetic_order": "none"}, "run_times": {"this_property": ["r²SCAN+rVV10 single point with band energies (10 atoms, 3×3×3 k-mesh, bands at 16 k-points): 10 s on 4 vCPUs (Intel Xeon).", "r²SCAN+rVV10 single point with band energies, 5 runs (10 atoms, 3×3×3 k-mesh): from 5 s (bands at 164 k-points) to 28 s (bands at 320 k-points) on 16 vCPUs, summing to 74 s.", "BoltzTraP2, band interpolation and Boltzmann transport (10 atoms, 2 bands, 472 irreducible k-points): 8 s on 4 vCPUs (AMD EPYC).", "Together these used 21 vCPU-minutes."]}}